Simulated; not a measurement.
{"formula": "Au7P10I", "space_group": "P-31m", "property": "orbital make-up of the electronic states", "method": {"name": "r²SCAN, with Löwdin's projections of the states", "program": "our DFT code", "known_error": "In our tests on 61 crystals, our DFT code and VASP agreed within 0.05 eV on a centre and 1 point on a share nine times in ten, but another choice of orbitals often changes a share by 10 to 60% of itself, and typically moves a centre by 0.1 eV, or by 0.3 for an early metal's d and 0.7 for a metal's p."}, "notes": ["Our DFT code projects the states on free atoms' orbitals, made orthogonal by Löwdin's method, and our own script averages over energy, so counts and shares are approximate.", "A shell's centre is the mean energy of the middle 80% of its filled states, over all its element's atoms, and its marks are the means around their 10% and 90% points. Its count includes its share of the bonds, so a formally empty shell has one too.", "Energies are from the valence-band top, and states are counted down to −12 eV, or −17 for P 3p and I 5p. A shell may have gaps between its marks, so its centre is a mean and needn't be a level. Weight in a distant band can pull a mark far out, and the centre too.", "The shares of the highest filled and the lowest empty state are means over any states that are degenerate with them. Those within 0.3 eV can differ, since a flatter band nearby can outweigh that state.", "These states are calculated without spin–orbit coupling, which would split Au 5d and I 5p.", "The remaining notes are on the crystal's structure and ground state.", "With spin–orbit coupling a gap in r²SCAN is usually too narrow, so it needn't be nearer the real one than the gap without."], "caution": "Some of these results are doubtful; see the notes after them.", "structure": {"cell": {"a": 6.236, "c": 11.148}, "sites": [["Au", "2c", "1/3", "2/3", 0], ["Au", "2e", 0, 0, 0.2782], ["Au", "3g", 0.5, 0, 0.5], ["P", "4h", "1/3", "2/3", 0.2079], ["P", "6k", 0.375, 0, 0.301], ["I", "1a", 0, 0, 0]], "relaxed_in": "r²SCAN", "starting_structure": "a measured one from the Crystallography Open Database"}, "values": {"filled_shells": {"Au 5d": {"electrons_per_atom": 9.6, "centre_eV": -3.86, "lower_mark_eV": -5.8, "upper_mark_eV": -2.2}, "P 3p": {"electrons_per_atom": 3.5, "centre_eV": null, "lower_mark_eV": null, "upper_mark_eV": -1.1}, "I 5p": {"electrons_per_atom": 5.6, "centre_eV": -1.62, "lower_mark_eV": -4.1, "upper_mark_eV": -0.3}}, "shares_within_0.3_eV_of_the_valence_band_top_percent": {"I 5p": 45, "P 3p": 21, "Au 5d": 21, "the rest": 13}, "shares_within_0.3_eV_of_the_conduction_band_bottom_percent": {"P 3p": 29, "Au 5d": 5, "I 5p": 1, "the rest": 65}, "shares_of_the_highest_filled_state_percent": {"I 5p": 53, "P 3p": 19, "Au 5d": 18, "the rest": 9}, "shares_of_the_lowest_empty_state_percent": {"P 3p": 19, "Au 5d": 2, "the rest": 79}}, "ground_state": {"method": "r²SCAN", "program": "our DFT code", "energy_above_hull_meV_per_atom": 0, "magnetic_order": "none"}, "notes_on_the_results": {"notes": ["Part of P 3p lies far down, among the s bands, which pull its lower mark down to −9.6 eV, and can pull its centre too, which comes out at −4.70 eV, so neither is given as a value.", "The rest of the states lies in shells that aren't named, such as most elements' outer s, or in no orbital, as between the atoms. At the conduction-band bottom it is so large that the named shells are a poor description. Most metals' empty p shells aren't projected on, so their neighbours' counts and shares take in part of that weight.", "The remaining notes are on the crystal's structure and ground state.", "In our tests on compounds of Rh, Ir, Pd, Pt or Au with oxygen or a halogen, so narrow a gap in r²SCAN was typically 45 to 65% narrower than HSE06's, which may itself be too wide."]}, "run_times": {"this_property": ["Our DFT code, r²SCAN single point with density of states (18 atoms, 108 k-points, 500-point k-mesh for the density of states): 22 s on 16 vCPUs (AMD EPYC)."]}}